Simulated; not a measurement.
{"formula": "NaPtF6", "space_group": "P312", "property": "relaxed structure and formation energy", "method": {"name": "r²SCAN", "program": "our DFT code", "known_error": "On oxides and halides in our tests, it missed measured formation enthalpies by 0.07 eV per atom and volumes by 1% on average. Its competing phases and elements may have used any of our builds. Put on one zero, their energies agreed within 0.13 meV per atom in nine of ten, but about one magnetic run in fifty ended in another state."}, "notes": ["A learned potential took the relaxation's first steps, and DFT finished it. No distortion of lower symmetry was looked for, except any that an order of spins or orbitals brings, so the crystal may be unstable against one.", "The values with spin–orbit coupling rest on a further run, with no atom moved and the spins started along c. All the others leave it out. In our tests on six compounds, our DFT code and VASP differed by 0.01 eV per atom on average in the coupling's effect on the formation energy.", "The hull is built from a list of measured and predicted phases of these elements, in the same method. Most of those were relaxed by a learned potential and then loosely by DFT, which in a few left the potential's cell as it was.", "In our tests the cohesive energies of 22 transition metals missed by 0.4 eV per atom on average, and a compound carries its elements' errors in proportion.", "The formation energy is relative to bcc Na, fcc Pt and F₂ molecules.", "Its gap is called direct or indirect in the zone of the magnetic cell, which is twice as large as the crystal's primitive cell and folds its bands.", "Its two gaps alone don't show whether spin–orbit coupling has inverted the bands.", "The magnetic orders were compared without spin–orbit coupling, which is strong on Pt, and can change which is lowest.", "r²SCAN can choose the wrong magnetic order, or give one to a crystal that really has none."], "caution": "Some of these results are doubtful; see the notes after them.", "structure": {"cell": {"a": 5.146, "c": 4.998}, "sites": [["Na", "1a", 0, 0, 0], ["Pt", "1d", "1/3", "2/3", 0.5], ["F", "6l", 0.0344, 0.3698, 0.2768]], "relaxed_in": "r²SCAN", "before_relaxation": {"source": "a calculated one from the Alexandria database", "space_group": "P312", "cell": {"a": 5.299, "c": 5.046}, "sites": [["Na", "1a", 0, 0, 0], ["Pt", "1d", "1/3", "2/3", 0.5], ["F", "6l", 0.0372, 0.3714, 0.2769]]}}, "values": {"formation_energy_eV_per_atom": -1.867, "energy_above_hull_meV_per_atom": 0, "cohesive_energy_eV_per_atom": 3.37, "band_gap_eV": 0.08, "gap_is_direct": false, "least_direct_gap_eV": 0.19, "density_g_per_cm3": 4.81, "volume_Å3_per_atom": 14.33, "magnetic_order": "antiferromagnetic", "kind_of_order_is_decided_in_this_method": true, "net_moment_μB_per_formula_unit": 0.0, "formation_energy_with_spin_orbit_eV_per_atom": -1.911, "band_gap_with_spin_orbit_eV": 0.25, "dimensions_of_bonding": 3, "is_polar": false, "nearest_neighbours_Å": {"Pt–F": 1.9, "Na–F": 2.29}, "neighbours": {"Na": "6 F at 2.29 Å [NaF₆ octahedron, angles 87 to 98°]", "Pt": "6 F at 1.90 Å [PtF₆ octahedron]", "F": "1 Pt at 1.90 Å and 1 Na at 2.29 Å"}, "shortest_distances_of_other_pairs_Å": {"Na–Pt": 3.88}, "lowest_mixture_of_other_formulas": [{"formula": "Na2PtF6", "space_group": "P321", "share_of_atoms": 0.562, "formation_energy_eV_per_atom": -2.306, "structure_is_from": "the Materials Project"}, {"formula": "PtF6", "space_group": "Pnma", "share_of_atoms": 0.438, "formation_energy_eV_per_atom": -1.229, "structure_is_from": "the Materials Project"}], "energy_above_that_mixture_meV_per_atom": -32}, "notes_on_the_results": {"notes": ["Through its 6 F, Na shares corners with 6 Pt. Through its 6 F, Pt shares corners with 6 Na.", "Another structure of this formula, one built by analogy with a form of LiPtF₆, in space group R-3, lies 2 meV per atom below the crystal, which counts as a tie, and has nearly the same volume.", "The Pt ions lie on a symmetry axis and, by a rough count from the net moment, may have their d level partly filled. Uniform strains that split it led to no clearly lower state, but no run started from a Jahn–Teller distortion that alternates from ion to ion. So r²SCAN could have missed a gap that needs such a distortion, or an order of the orbitals or charges.", "Without a U, the gap in r²SCAN of a compound with moments on an open d shell can be several times too narrow.", "Spin–orbit coupling takes its largest spin moment from 0.39 to 0.20 μB."]}, "run_times": {"relaxation_and_ground_state": ["The learned potential PET-MAD, first guess at the structure, which DFT may not use (8 atoms): 11 s on 4 vCPUs (Intel Xeon).", "Our DFT code, r²SCAN single point, 9 runs: from 9 s (8 atoms, 6×6×6 k-mesh, light settings) to 20 s (16 atoms, 108 k-points, spin-polarised, light settings) on 4 vCPUs (Intel Xeon), summing to 2.2 min.", "Our DFT code, r²SCAN single point, 6 runs (spin-polarised): from 4 s (16 atoms, 96 k-points, light settings) to 24 s (16 atoms, 500 k-points) on 16 vCPUs, summing to 70 s.", "Our DFT code, r²SCAN relaxation (8 atoms, 8×8×8 k-mesh, spin-polarised, 6 steps): 13 s on 16 vCPUs (Intel Xeon).", "Our DFT code, r²SCAN single point with band energies, 3 runs (16 atoms, spin-polarised): from 16 s (150 k-points, bands at 10 k-points) to 40 s (500 k-points, bands at 145 k-points) on 16 vCPUs (Intel Xeon), summing to 73 s.", "Our DFT code, r²SCAN+SOC single point with band energies, 2 runs (16 atoms, 150 k-points): 22 s (bands at 10 k-points) and 32 s (with a search for the band edges over many further k-points) on 16 vCPUs (Intel Xeon).", "Together these used 66 vCPU-minutes."]}}